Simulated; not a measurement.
{"formula": "Ce9Ni26P12", "space_group": "P-6m2", "property": "a calculation that gave no result", "of": {"calculation": "a metal's optical spectrum", "settings": {"wavelength": 633, "thickness": 10, "windows": true}}, "method": {"name": "a metal's optical spectrum, for the crystal as relaxed in r²SCAN", "program": "dft"}, "notes": ["The remaining notes are on the crystal's structure and ground state.", "r²SCAN leaves the 4f electron of trivalent Ce at the Fermi level, which can make an insulator a metal. A partly filled 4f shell has several states in r²SCAN, and a calculation can end in one that is up to 0.1 eV per atom above the lowest.", "r²SCAN can give a metal moments that are too large, or that the real one lacks, and can choose the wrong order."], "caution": "The crystal's structure or ground state is in some doubt; see the notes after the results.", "structure": {"cell": {"a": 14.229, "c": 3.826}, "sites": [["Ce", "3j", 0.2415, 0.7585, 0], ["Ce", "3j", 0.5259, 0.4741, 0], ["Ce", "3k", 0.9092, 0.0908, 0.5], ["Ni", "1a", 0, 0, 0], ["Ni", "1d", "1/3", "2/3", 0.5], ["Ni", "3j", 0.7313, 0.2687, 0], ["Ni", "3k", 0.144, 0.856, 0.5], ["Ni", "3k", 0.432, 0.568, 0.5], ["Ni", "3k", 0.6107, 0.3893, 0.5], ["Ni", "6l", 0.0035, 0.285, 0], ["Ni", "6m", 0.4093, 0.121, 0.5], ["P", "3j", 0.0932, 0.9068, 0], ["P", "3j", 0.8186, 0.1814, 0], ["P", "6m", 0.0571, 0.3874, 0.5]], "relaxed_in": "r²SCAN", "starting_structure": "a measured one from the Crystallography Open Database"}, "ground_state": {"method": "r²SCAN", "program": "dft", "energy_above_hull_meV_per_atom": 40, "magnetic_order": "ferrimagnetic", "kind_of_order_is_decided_in_this_method": false}, "notes_on_the_results": {"notes": ["It was stopped before it finished.", "The remaining notes are on the crystal's structure and ground state.", "Its volume ends 6% smaller than in the measured structure from which it began, which is beyond the usual error.", "An atom of Ni has a shortest bond of 2.30 Å, against 2.43 in the starting structure. So it may have ended in a lower spin state than the real crystal's, and then the structure, moments and gap aren't the real one's.", "The magnetic order is undecided, since the lowest states are too close to rank with confidence."]}, "run_times": {"this_calculation": ["r²SCAN single point, 9 runs (47 atoms, spin-polarised): from 2.5 min to 5.4 min (both of those: 81 k-points, light settings) on 16 vCPUs (Intel Xeon), summing to 33 min.", "r²SCAN single point with independent-particle optics, with its SCF unconverged, 2 runs (47 atoms, 208 k-points, 443 empty bands, spin-polarised): 1.7 to 4.0 h each on 16 vCPUs (Intel Xeon).", "r²SCAN single point with independent-particle optics, out of memory (47 atoms, 208 k-points, 443 empty bands, spin-polarised): 2 s on 16 vCPUs (Intel Xeon).", "Together these used 100 vCPU-hours."]}}